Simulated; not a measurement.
{"formula": "Sn4GeS6", "space_group": "Cc", "property": "band gap", "method": {"name": "HSE06, without phonons or spin–orbit coupling, but for the values that name the coupling", "program": "dft", "known_error": "In our tests on 150 semiconductors to which it gave 1 to 4 eV, HSE06 missed the measured gap by 0.3 eV on average, and was up to about 1 eV too narrow in ionic ones."}, "notes": ["HSE06's band edges were sought on its k-mesh, at points where the ground state's bands lie at or near their edges, and where its own levels pointed to a narrower gap. So a place that symmetry doesn't fix is usually taken from those bands, and is only rough.", "The change that spin–orbit coupling makes to the gap is from HSE06 made self-consistent with it.", "Coordinates of k are in the reciprocal axes of the conventional cell."], "values": {"band_gap_eV": 1.74, "gap_type": "indirect", "valence_top_at": "zone-boundary point k = (0.5, 0.5, −0.5)", "conduction_bottom_at": "near k = (0.25, 0, −0.49)", "least_direct_gap_eV": 1.91, "least_direct_gap_at": "near k = (0.41, 0, −0.65)", "band_gap_with_spin_orbit_eV": 1.7, "least_direct_gap_with_spin_orbit_eV": 1.87}, "structure": {"cell": {"a": 16.322, "b": 6.923, "c": 13.354, "beta": 125.59}, "sites": [["Sn", "4a", 0, 0.043, 0], ["Sn", "4a", 0.0267, 0.4002, 0.2954], ["Sn", "4a", 0.1804, 0.1948, 0.8034], ["Sn", "4a", 0.3247, 0.3132, 0.1936], ["Ge", "4a", 0.2692, 0.2077, 0.5893], ["S", "4a", 0.0296, 0.223, 0.845], ["S", "4a", 0.1093, 0.2663, 0.5205], ["S", "4a", 0.1441, 0.1423, 0.2146], ["S", "4a", 0.3124, 0.4559, 0.5287], ["S", "4a", 0.3078, 0.0609, 0.0319], ["S", "4a", 0.3632, 0.1766, 0.7916]], "relaxed_in": "r²SCAN+rVV10", "starting_structure": "a calculated one from the Alexandria database"}, "ground_state": {"method": "r²SCAN+rVV10", "program": "dft", "energy_above_hull_meV_per_atom": 110, "band_gap_eV": 1.3, "band_gap_with_spin_orbit_eV": 1.27, "magnetic_order": "none"}, "run_times": {"this_property": ["HSE06 single point with band energies (22 atoms, 24 k-points, bands at 3 k-points): 50 s on 32 vCPUs (AMD EPYC).", "HSE06 single point with band energies (22 atoms, 12 k-points, bands at 3 k-points): 44 s on 16 vCPUs (AMD EPYC).", "HSE06+SOC single point with band energies (22 atoms, 12 k-points, bands at 3 k-points): 4.1 min on 32 vCPUs (AMD EPYC).", "Together these used 2.8 vCPU-hours."]}}